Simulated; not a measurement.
{"formula": "CsUNpO6", "space_group": "Imma", "property": "altermagnetism and spin splitting", "method": {"name": "r²SCAN+U (U = 1 eV on uranium and 1 eV on Np)", "program": "dft", "known_error": "Its classing of a given order agreed with a second analysis for all 137 antiferromagnets in our tests, so it is as sure as the calculated order and structure."}, "notes": ["These values belong to the calculated collinear order, which may well not be the real one, and another order would have others.", "The values leave out spin–orbit coupling.", "The remaining notes are on the crystal's structure and ground state.", "The moments on neptunium are the spins alone, without the orbital moment, which opposes the spin and is usually as large or larger. The real moments on neptunium, and their order, may be quite different, or they may vanish.", "In our tests on UO₂, CeO₂ and CeF₃, the gap in r²SCAN+U was about 1 to 3 eV too narrow (against the measured gaps in Chen and Kaltsoyannis, J. Phys. Chem. C 126, 11426, 2022; Lukens et al., Chemical Science, 2023; and Itoh et al., Journal of Luminescence, 2009).", "With spin–orbit coupling a gap in r²SCAN+U is usually too narrow, so it needn't be nearer the real one than the gap without.", "r²SCAN+U can choose the wrong magnetic order, or give one to a crystal that really has none."], "caution": "Some of these results are doubtful; see the notes after them.", "values": {"is_altermagnet": false, "largest_spin_moment_within_a_sphere_μB": 1.82, "best_other_order_less_best_altermagnet_meV_per_magnetic_atom": -0.3}, "structure": {"cell": {"a": 7.789, "b": 7.96, "c": 11.255}, "sites": [["Cs", "4e", 0, 0.25, 0.6197], ["U", "4a", 0, 0, 0], ["Np", "4c", 0.25, 0.25, 0.25], ["O", "4e", 0, 0.25, 0.3183], ["O", "4e", 0, 0.25, 0.9363], ["O", "16j", 0.1885, 0.0578, 0.1217]], "relaxed_in": "r²SCAN+U (U = 1 eV on uranium and 1 eV on Np)", "starting_structure": "a calculated one from the Alexandria database"}, "ground_state": {"method": "r²SCAN+U", "program": "dft", "energy_above_hull_meV_per_atom": 34, "magnetic_order": "antiferromagnetic"}, "notes_on_the_results": {"notes": ["In the calculated order, spins are opposed in all of the Np–Np pairs at 3.89 Å. The real crystal's pattern can be another.", "It isn't an altermagnet, since a translation takes one spin's atoms to the other's, which makes the two spins' bands the same at every k-point. Of the orders that were searched, the best altermagnet lies within 0.5 meV per Np of it, which is too close to rank. That compares the best order of each sort on the structure and k-points of the search's rougher runs, and so leaves out what each gains by relaxing.", "The remaining notes are on the crystal's structure and ground state.", "The ground state's band edges weren't searched for again with spin–orbit coupling, so its gap with that may be too wide."]}}